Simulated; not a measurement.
{"formula": "Co3PdGa4", "space_group": "Pmmm", "property": "orbital make-up of the electronic states", "method": {"name": "r²SCAN, with Löwdin's projections of the states", "program": "our DFT code", "known_error": "In our tests on 61 crystals, our DFT code and VASP agreed within 0.05 eV on a centre and 1 point on a share nine times in ten, but another choice of orbitals often changes a share by 10 to 60% of itself, and typically moves a centre by 0.1 eV, or by 0.3 for an early metal's d and 0.7 for a metal's p."}, "notes": ["Our DFT code projects the states on free atoms' orbitals, made orthogonal by Löwdin's method, and our own script averages over energy, so counts and shares are approximate.", "A shell's centre is the mean energy of the middle 80% of its filled states, over all its element's atoms, and its marks are the means around their 10% and 90% points. Its count includes its share of the bonds, so a formally empty shell has one too.", "Energies are from the Fermi level, and states are counted down to −12 eV, or −17 for Ga 4s and Ga 4p. A shell may have gaps between its marks, so its centre is a mean and needn't be a level. Weight in a distant band can pull a mark far out, and the centre too.", "Densities of states are of both spins, and are converged to about 5%, except beside narrow peaks and in dips. Those at the Fermi level are averaged over about 0.1 eV, so beside a steep edge they take in its tail.", "The rest of the states lies in shells that aren't named, such as most elements' outer s, or in no orbital, as between the atoms. Most metals' empty p shells aren't projected on, so their neighbours' counts and shares take in part of that weight.", "The remaining notes are on the crystal's structure and ground state.", "r²SCAN puts the magnetic metals Cr, Fe and Co too low in energy beside many of their compounds, so one that has been made can seem unstable, most of all where that element is among its competing phases.", "r²SCAN can give a metal moments that are too large, or that the real one lacks, and can choose the wrong order."], "caution": "The crystal's structure or ground state is in some doubt; see the notes after the results.", "values": {"filled_shells": {"Co 3d": {"electrons_per_atom": 8.0, "centre_eV": -2.11, "lower_mark_eV": -4.1, "upper_mark_eV": -0.9}, "Pd 4d": {"electrons_per_atom": 9.3, "centre_eV": -4.36, "lower_mark_eV": -6.6, "upper_mark_eV": -2.3}, "Ga 4s": {"electrons_per_atom": 1.0, "centre_eV": -7.96, "lower_mark_eV": -10.8, "upper_mark_eV": -3.9}, "Ga 4p": {"electrons_per_atom": 2.3, "centre_eV": -4.69, "lower_mark_eV": -9.2, "upper_mark_eV": -1.4}}, "states_at_the_fermi_level_per_eV_per_atom": 0.28, "mean_states_per_eV_per_atom_in_ranges_from_the_fermi_level": {"−1.5 to 0 eV": 0.8, "−0.3 to 0 eV": 0.24, "0 to 0.3 eV": 0.33, "0 to 1.5 eV": 0.45}, "shares_at_the_fermi_level_percent": {"Co 3d": 57, "Ga 4p": 24, "Pd 4d": 6, "Ga 4s": 5, "the rest": 8}, "states_at_the_fermi_level_per_eV_per_atom_of_its_element": {"Co 3d": 0.42, "Pd 4d": 0.13, "Ga 4s": 0.025, "Ga 4p": 0.13}}, "structure": {"cell": {"a": 2.87, "b": 4.182, "c": 8.347}, "sites": [["Co", "1a", 0, 0, 0], ["Co", "2r", 0, 0.5, 0.2507], ["Pd", "1c", 0, 0, 0.5], ["Ga", "1f", 0.5, 0.5, 0], ["Ga", "1h", 0.5, 0.5, 0.5], ["Ga", "2s", 0.5, 0, 0.2348]], "relaxed_in": "r²SCAN", "starting_structure": "a calculated one from the Alexandria database"}, "ground_state": {"method": "r²SCAN", "program": "our DFT code", "energy_above_hull_meV_per_atom": 55, "magnetic_order": "antiferromagnetic", "kind_of_order_is_decided_in_this_method": false}, "notes_on_the_results": {"notes": ["Within 1.5 eV of the Fermi level the density of states, per eV and atom and averaged over about 0.1 eV, is highest (1.72) at −1.40 eV. It stays above half of that from −2.58 to −0.93 eV, which reaches beyond those 1.5 eV. Within 1.5 eV of the Fermi level it is lowest (0.24) at −0.20 eV.", "The remaining notes are on the crystal's structure and ground state.", "The magnetic order is undecided, since the lowest states are too close to rank with confidence.", "Against the structure on which the magnetic orders were first compared, the lowest one's relaxation strains the crystal by up to 2.8%."]}, "run_times": {"this_property": ["Our DFT code, r²SCAN single point with density of states (16 atoms, 270 k-points, 1,536-point k-mesh for the density of states, spin-polarised): 4.1 min on 16 vCPUs (Intel Xeon)."]}}